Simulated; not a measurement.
{"formula": "Pb2HgNpO6", "space_group": "R3", "property": "relaxed structure and formation energy", "method": {"name": "r²SCAN", "program": "dft", "known_error": "On compounds of Pa to Cm in our tests, with or without rVV10, it missed over 50 measured formation enthalpies by 0.07 to 0.08 eV per atom and 147 volumes by 2.2% on average."}, "notes": ["A learned potential took the relaxation's first steps, and DFT finished it. No distortion of lower symmetry was looked for, except any that an order of spins or orbitals brings, so the crystal may be unstable against one.", "The values with spin–orbit coupling rest on a further run, with no atom moved and the spins started along c. All the others leave it out. With Pa to Cm we haven't tested the coupling's effect on the formation energy against measurement, and it can differ much between functionals and between programs.", "The hull is built from a list of measured and predicted phases of these elements, in the same method. Most of those were relaxed by a learned potential and then loosely by DFT, which in a few left the potential's cell as it was.", "In our tests the cohesive energies of Th to Cm missed by up to 1 eV per atom.", "Without spin–orbit coupling, which lowers free atoms of Tl, Pb, Bi and Po, the cohesive energy is too high.", "A label such as Pb1 counts that element's sites, in the structure's order.", "Our list of phases has no other structure of this formula, so none was compared.", "A partly filled 5f shell has several states in r²SCAN, and a calculation can end in one that is up to 0.1 eV per atom above the lowest, with another gap and another ranking of the magnetic orders.", "The moments on neptunium are the spins alone, without the orbital moment, which opposes the spin and is usually as large or larger. The real moments on neptunium, and their order, may be quite different, or they may vanish.", "Neptunium has no stable isotope, so this crystal is radioactive.", "Its gap is called direct or indirect in the zone of the magnetic cell, which is twice as large as the crystal's primitive cell and folds its bands. r²SCAN puts the filled 5f levels of neptunium too high and the empty ones too low, so the real gap may be much wider than r²SCAN's, as it was by 1.5 to 2 eV in our tests of three dioxides.", "With spin–orbit coupling a gap in r²SCAN is usually too narrow, so it needn't be nearer the real one than the gap without.", "r²SCAN can choose the wrong magnetic order, or give one to a crystal that really has none."], "structure": {"cell": {"a": 6.082, "c": 14.751}, "sites": [["Pb", "3a", 0, 0, 0], ["Pb", "3a", 0, 0, 0.4915], ["Hg", "3a", 0, 0, 0.2293], ["Np", "3a", 0, 0, 0.7178], ["O", "9b", 0.0101, 0.4184, 0.4553], ["O", "9b", 0.0965, 0.7171, 0.2959]], "relaxed_in": "r²SCAN", "before_relaxation": {"source": "a calculated one from the Alexandria database", "space_group": "R3", "cell": {"a": 6.13, "c": 15.129}, "sites": [["Pb", "3a", 0, 0, 0], ["Pb", "3a", 0, 0, 0.4909], ["Hg", "3a", 0, 0, 0.2255], ["Np", "3a", 0, 0, 0.7135], ["O", "9b", 0.0136, 0.4164, 0.4505], ["O", "9b", 0.0936, 0.7137, 0.2935]]}}, "values": {"formation_energy_eV_per_atom": -1.774, "energy_above_hull_meV_per_atom": 65, "cohesive_energy_eV_per_atom": 4.52, "band_gap_eV": 1.78, "gap_is_direct": true, "least_direct_gap_eV": 1.78, "density_g_per_cm3": 9.99, "volume_Å3_per_atom": 15.75, "magnetic_order": "antiferromagnetic", "kind_of_order_is_decided_in_this_method": true, "net_moment_μB_per_formula_unit": 0.0, "formation_energy_with_spin_orbit_eV_per_atom": -1.732, "band_gap_with_spin_orbit_eV": 1.65, "dimensions_of_bonding": 3, "is_polar": true, "nearest_neighbours_Å": {"Np–O": 2.07, "Hg–O": 2.3, "Pb–O": 2.55}, "neighbours": {"Pb1": "6 O (3 at 2.55 and 3 at 2.61 Å)", "Pb2": "6 O (3 at 2.57 and 3 at 2.60 Å)", "Hg": "6 O (3 at 2.30 and 3 at 2.46 Å) [HgO₆ octahedron, angles 83 to 103°]", "Np": "6 O (3 at 2.07 and 3 at 2.08 Å) [NpO₆ octahedron, angles 85 to 97°]", "O1": "1 Np at 2.07 Å, 1 Hg at 2.46 Å and 2 Pb at 2.57 and 2.61 Å", "O2": "1 Np at 2.08 Å, 1 Hg at 2.30 Å and 2 Pb at 2.55 and 2.60 Å"}, "shortest_distances_of_other_pairs_Å": {"Pb–Np": 3.34, "Pb–Hg": 3.38}, "lowest_mixture_of_other_formulas": [{"formula": "PbNpO4", "space_group": "Pbcm", "share_of_atoms": 0.6, "formation_energy_eV_per_atom": -2.509, "structure_is_by_analogy": true}, {"formula": "PbHgO2", "space_group": "C2/c", "share_of_atoms": 0.4, "formation_energy_eV_per_atom": -0.835, "structure_is_from": "our own calculations"}], "energy_above_that_mixture_meV_per_atom": 65}, "notes_on_the_results": {"notes": ["The lowest orders that were compared lie within 1 meV per magnetic atom of each other, so in this method the crystal would order only below about 10 K, if at all, unless other pairs of spins couple more strongly.", "Through its 6 O, Pb1 shares a face with 1 Hg, edges with 3 Np, and corners with 6 Pb (Pb–O–Pb 109 to 116°) and 3 Hg. Through its 6 O, Pb2 shares a face with 1 Np, edges with 3 Hg, and corners with 6 Pb (Pb–O–Pb 109 to 116°) and 3 Np. Through its 6 O, Hg shares a face with 1 Pb, edges with 3 Pb, and corners with 3 Pb and 6 Np. Through its 6 O, Np shares a face with 1 Pb, edges with 3 Pb, and corners with 3 Pb and 6 Hg.", "The formation energy is relative to fcc Pb, solid Hg, α-Np and O₂ molecules."]}, "run_times": {"relaxation_and_ground_state": ["The learned potential PET-OMat, first guess at the structure, which DFT may not use (10 atoms): 11 s on 4 vCPUs (AMD EPYC).", "r²SCAN single point, 5 runs: from 9 s (10 atoms, 50 k-points, light settings) to 47 s (20 atoms, 25 k-points, spin-polarised, light settings) on 4 vCPUs (Intel Xeon), summing to 2.2 min.", "r²SCAN single point, 6 runs (spin-polarised): from 15 s to 36 s (both of those: 20 atoms, 32 k-points, light settings) on 16 vCPUs, summing to 2.2 min.", "r²SCAN relaxation, 3 runs (spin-polarised): from 33 s (20 atoms, 108 k-points, 2 steps) to 51 s (10 atoms, 4×4×4 k-mesh, 9 steps) on 16 vCPUs, summing to 2.1 min.", "r²SCAN single point with band energies, 2 runs (20 atoms, 108 k-points, spin-polarised): 38 s (bands at 6 k-points) and 77 s (bands at 51 k-points) on 16 vCPUs (Intel Xeon).", "r²SCAN single point with band energies (20 atoms, 25 k-points, bands at 10 k-points, spin-polarised): 2.0 min on 4 vCPUs (Intel Xeon).", "r²SCAN+SOC single point with band energies, 2 runs (20 atoms, 25 k-points): 89 s (bands at 10 k-points) and 4.6 min (with a search for the band edges over many further k-points) on 16 vCPUs.", "Together these used 3.6 vCPU-hours."]}}